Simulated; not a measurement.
{"formula": "Pb2NbO2(SeO3)2Cl", "space_group": "P2_1", "property": "an insulator's optical gap, which is its quasiparticle gap less the exciton's binding", "method": {"name": "G₀W₀ with the Bethe–Salpeter equation, starting from the crystal as relaxed in r²SCAN", "program": "dft", "as_run": ["Optical gap by G₀W₀ and the Bethe–Salpeter equation, in the DFT code, from r²SCAN's states on its structure from r²SCAN. Spin–orbit coupling, phonons and the ions' screening are left out."], "by_quantity": ["optical gap: G₀W₀ and the Bethe–Salpeter equation, for the lowest exciton, which may be dark or indirect; estimated for the indirect exciton, with the direct one at 3.87 eV"], "in_general": "The lowest singlet exciton's binding energy is taken off G₀W₀'s gap from r²SCAN, which copper can make 1 eV too low. Spin–orbit coupling, phonons and the ions' screening are left out. The result missed 45 measured optical gaps above 3 eV by 0.4 eV on average, against HSE06's 0.8. It was 0.3 eV too high in d⁰ and f⁰ oxides under 5 eV, probably partly because our basis is incomplete, and averaged 0.3 too low above 5 eV. The DFT code calculates the quasiparticle levels and solves the equation. Our own scripts extrapolate both in k-points and basis, subtract the binding from the gap, and use the Wannier–Mott formula for an exciton that is too wide.", "caveats": ["No parameter was fitted to measurement, but r²SCAN is G₀W₀'s usual start here because it came nearest to measured gaps in tests, which may have included this crystal."]}, "notes": ["Optical gap by G₀W₀ and the Bethe–Salpeter equation, in the DFT code, from r²SCAN's states on its structure from r²SCAN. Spin–orbit coupling, phonons and the ions' screening are left out."], "structure": {"cell": {"a": 8.656, "b": 5.429, "c": 10.803, "beta": 112.31}, "sites": [["Pb", "2a", 0.1837, 0, 0.202], ["Pb", "2a", 0.3122, 0.4523, 0.5213], ["Nb", "2a", 0.342, 0.4465, 0.9302], ["Se", "2a", 0.1142, 0.9479, 0.7932], ["Se", "2a", 0.483, 0.4443, 0.2715], ["Cl", "2a", 0.1421, 0.9306, 0.4523], ["O", "2a", 0.0918, 0.3998, 0.2654], ["O", "2a", 0.1262, 0.2184, 0.8807], ["O", "2a", 0.1759, 0.7344, 0.923], ["O", "2a", 0.3185, 0.3815, 0.1267], ["O", "2a", 0.3289, 0.505, 0.7648], ["O", "2a", 0.421, 0.6967, 0.3339], ["O", "2a", 0.4383, 0.2198, 0.3672], ["O", "2a", 0.4695, 0.1415, 0.9637]], "relaxed_in": "r²SCAN", "starting_structure": "a measured one from the Crystallography Open Database"}, "values": {"optical_gap_by_G₀W₀_and_the_Bethe–Salpeter_equation_in_eV": "3.8 (estimated for the indirect exciton, with the direct one at 3.87 eV)", "energy_of_the_lowest_direct_exciton_by_G₀W₀_and_the_Bethe–Salpeter_equation_in_eV": 3.87, "excess_of_the_least_direct_gap_over_the_band_gap_by_G₀W₀_before_the_exciton_in_eV": 0.07, "binding_energy_of_the_exciton_that_the_optical_gap_counts_in_eV": 0.6, "band_gap_by_G₀W₀_before_the_exciton_in_eV": 4.4, "is_found_to_have_a_dark_or_weak_lowest_exciton_with_no_bright_line_within_0.4_eV_(counted_as_no_if_its_brightness_isn't_calculated)": false}, "notes_on_the_results": {"notes": ["Band gap by G₀W₀: 4.40 eV, indirect, from a point near k = (0, 0.33, 0.5) to Γ. The least direct gap is 4.47 eV, at the zone-boundary point k = (0, 0, 0.5). Here k is in the reciprocal axes of the conventional cell.", "On r²SCAN's bands, all moved by one shift, the equation binds the lowest singlet exciton by 0.61 eV below the least direct gap, with an electronic permittivity of 3.88 in the random-phase approximation, after numerical corrections to the 0.61 and 0.60 eV that meshes of 12 and 24 k-points give. On G₀W₀'s own levels, by a run on a coarse mesh, that becomes 0.60 eV.", "The lowest singlet is dark, with an oscillator strength of only about 0.007 per nm³. It sets the optical gap all the same, since it can still absorb a little, by itself or with a phonon. The first bright line lies about 155 meV above it.", "Optical gap: 3.80 eV, with a numerical error of about 0.07 eV. That is an estimate of the indirect exciton's energy. Only the direct exciton is calculated, which lies at 3.87 eV, and the indirect one is taken to be bound as strongly. A compact exciton gains less from an indirect gap, so the real edge may lie somewhat higher. Light makes an indirect exciton only with a phonon, so absorption begins weakly.", "Spin–orbit coupling changes r²SCAN's gap by under 0.02 eV, which isn't included."], "on_the_method": {"caveats": ["Optical gap: 3.80 eV, with a numerical error of about 0.07 eV. That is an estimate of the indirect exciton's energy."], "uncertainty_of_the_calculation": {"optical gap": "0.07 eV"}}}, "run_times": {"this_calculation": ["G₀W₀@r²SCAN quasiparticle energies with their ground state, 3 runs (28 atoms): from 22 s (2 k-points, 1,194 bands, 100 eV screening cutoff) to 67 s (4 k-points, 1,194 bands, 100 eV screening cutoff) on 4 vCPUs (AMD EPYC), summing to 2.2 min.", "G₀W₀@r²SCAN quasiparticle energies with their ground state, 2 runs (28 atoms): 79 s (16 k-points, 1,194 bands, 100 eV screening cutoff) and 90 s (2 k-points, 4,615 bands, 260 eV screening cutoff) on 60 vCPUs (AMD EPYC).", "G₀W₀@r²SCAN quasiparticle energies with their ground state (28 atoms, 2 k-points, 2,404 bands, 165 eV screening cutoff): 66 s on 16 vCPUs (Intel Xeon).", "r²SCAN single point with band energies, 2 runs (28 atoms, 24 k-points): 16 s (bands at 3 k-points) and 17 s (bands at 2 k-points) on 4 vCPUs (AMD EPYC).", "r²SCAN single point with band energies, 3 runs (28 atoms, 96 k-points): from 40 s (bands at 1 k-point) to 62 s (bands at 13 k-points) on 16 vCPUs, summing to 2.6 min.", "r²SCAN DFPT permittivity and Born charges with their ground state (28 atoms, 50 k-points, 72-point k-mesh for the field's response in a reduced basis): 10 min on 16 vCPUs (Intel Xeon).", "BSE@r²SCAN singlet and triplet excitons with their ground state and RPA screening, 3 runs (28 atoms, 39 valence and 12 conduction bands, 377 empty bands in the screening, 50 eV screening cutoff): from 2.9 min (24 k-points) to 6.9 min (12 k-points) on 16 vCPUs (AMD EPYC), summing to 16 min.", "BSE@r²SCAN singlet and triplet excitons with their ground state and RPA screening (28 atoms, 12 k-points, 58 valence and 32 conduction bands, 1,231 empty bands in the screening, 110 eV screening cutoff): 14 min on 32 vCPUs (AMD EPYC).", "BSE@G₀W₀@r²SCAN singlet exciton with its quasiparticle energies and ground state (28 atoms, 12 k-points, 39 valence and 12 conduction bands, 1,066 empty bands in the screening, 100 eV screening cutoff): 34 min on 16 vCPUs (AMD EPYC).", "r²SCAN+SOC single point with band energies (28 atoms, 24 k-points, with a search for the band edges over many further k-points): 89 s on 16 vCPUs (Intel Xeon).", "Together these used 28 vCPU-hours."]}}